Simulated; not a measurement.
{"formula": "Sr2AgGa5", "space_group": "Cmcm", "property": "plasma frequency and Fermi velocity", "method": {"name": "r²SCAN", "program": "The DFT code and BoltzTraP2 26.3.1", "known_error": "In our tests on 28 metals, its plasma frequencies missed the measured ones by 13% in the median and were mostly too high, most of all in the magnets Fe and FeSn, at 1.7 and 2.6 times the measured."}, "notes": ["BoltzTraP2 interpolated the bands from 726 irreducible k-points. The sums over the Fermi surface are at 300 K, without spin–orbit coupling. The plasma frequency is Drude's, unscreened. All electrons are taken to have one mean free path λ, which isn't calculated. Correlations that make electrons heavier are left out."], "values": {"plasma_frequency_eV": 3.36, "rms_fermi_velocity_1e5_m_per_s": 5.26, "resistivity_times_mean_free_path_1e-16_ohm_m2": 24.7, "lowest_plasma_frequency_eV": 2.26, "highest_plasma_frequency_eV": 4.01, "resistivity_times_mean_free_path_along_best_axis_1e-16_ohm_m2": 16.9, "resistivity_times_mean_free_path_along_worst_axis_1e-16_ohm_m2": 50.8}, "structure": {"cell": {"a": 4.424, "b": 17.413, "c": 9.305}, "sites": [["Sr", "4a", 0, 0, 0], ["Sr", "4c", 0, 0.2027, 0.25], ["Ag", "4c", 0, 0.5595, 0.25], ["Ga", "4c", 0, 0.4093, 0.25], ["Ga", "8f", 0, 0.1885, 0.6083], ["Ga", "8f", 0, 0.3522, 0.515]], "relaxed_in": "r²SCAN", "starting_structure": "a calculated one from the Alexandria database"}, "ground_state": {"method": "r²SCAN", "program": "dft", "energy_above_hull_meV_per_atom": 56, "magnetic_order": "none"}, "notes_on_the_results": {"notes": ["The plasma frequency is 4.01 eV along a, 3.56 along c and 2.26 along b, with a root mean square of 3.36. On their own k-mesh, these sums have 0.35 states per eV and atom at the Fermi level.", "The resistivity times λ is 16.9 × 10⁻¹⁶ Ω m² along a, 23.7 along c and 50.8 along b, with a harmonic mean of 24.7."]}, "run_times": {"this_property": ["r²SCAN single point with band energies, 7 runs (16 atoms, 144 k-points): from 18 s (bands at 64 k-points) to 1.8 min (bands at 726 k-points) on 16 vCPUs, summing to 4.3 min.", "BoltzTraP2, band interpolation and Boltzmann transport, 4 runs (16 atoms, 8 bands): from 3 s (64 irreducible k-points) to 6 s (726 irreducible k-points) on 4 vCPUs (Intel Xeon), summing to 17 s.", "Together these used 69 vCPU-minutes."]}}